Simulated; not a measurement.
{"formula": "C8H8F6N2O4S2", "space_group": "Cc", "property": "refractive index and optical absorption", "method": {"name": "r²SCAN+rVV10 by independent particles, moved to HSE06's gap, without excitons, local fields, phonons or spin–orbit coupling", "program": "dft", "known_error": "In our tests on three crystals of molecules or rare-gas atoms the refractive index was 6 to 9% too high, partly because their relaxed cells are denser than the measured ones."}, "notes": ["The onsets rest on HSE06's gap, which is too narrow in such crystals, and leave out excitons, which lower a real edge and so take back much of that error, or reverse it. In our two tests, that gap lay 0.3 and 0.4 eV above the measured edge of absorption.", "Coordinates of k are in the reciprocal axes of the conventional cell.", "The remaining notes are on the crystal's structure and ground state.", "In a crystal of molecules, the gap in r²SCAN+rVV10 was typically 35 to 45% narrower than by G₀W₀ in our tests."], "values": {"refractive_index_at_long_wavelengths": 1.6, "electronic_permittivity": 2.55, "refractive_index_at_589_nm": 1.62, "refractive_index_at_589_nm_by_polarisation": {"at 6° from a": 1.58, "along b": 1.61, "nearly perpendicular to the ab plane": 1.65}, "birefringence_at_long_wavelengths": 0.069, "birefringence_at_589_nm": 0.075, "abbe_number": 47, "onset_of_direct_absorption_at_1_per_μm_eV": 5.8, "onset_above_band_gap_eV": 0.0, "onset_of_direct_absorption_at_10_per_μm_eV": 5.97, "direct_absorption_at_589_nm_per_μm": 0, "efficiency_of_an_ideal_solar_cell_0.5_μm_thick_by_direct_absorption_percent": 0.0}, "structure": {"cell": {"a": 14.478, "b": 10.241, "c": 9.815, "beta": 117.72}, "sites": [["C", "4a", 0, 0.0064, 0], ["C", "4a", 0.0626, 0.1532, 0.1848], ["C", "4a", 0.0887, 0.1957, 0.6416], ["C", "4a", 0.1058, 0.036, 0.2468], ["C", "4a", 0.2007, 0.2285, 0.7437], ["C", "4a", 0.2048, 0.4533, 0.917], ["C", "4a", 0.3591, 0.0678, 0.7289], ["C", "4a", 0.4349, 0.2688, 0.4195], ["H", "4a", 0.0395, 0.2421, 0.6841], ["H", "4a", 0.0629, 0.2297, 0.5243], ["H", "4a", 0.0744, 0.2486, 0.2358], ["H", "4a", 0.1623, 0.0099, 0.3617], ["H", "4a", 0.3681, 0.2415, 0.436], ["H", "4a", 0.4079, 0.3078, 0.3041], ["H", "4a", 0.4552, 0.4596, 0.8902], ["H", "4a", 0.4844, 0.1843, 0.4348], ["O", "4a", 0.1652, 0.2208, 0.9748], ["O", "4a", 0.2277, 0.2121, 0.5068], ["O", "4a", 0.3475, 0.2718, 0.0229], ["O", "4a", 0.3694, 0.3191, 0.7382], ["N", "4a", 0.0659, 0.0539, 0.6294], ["N", "4a", 0.4966, 0.3678, 0.5314], ["S", "4a", 0.2363, 0.2764, 0.9253], ["S", "4a", 0.2859, 0.2251, 0.6721], ["F", "4a", 0.1076, 0.4759, 0.8057], ["F", "4a", 0.2103, 0.4897, 0.0511], ["F", "4a", 0.2703, 0.4743, 0.3886], ["F", "4a", 0.2947, 0.0329, 0.2021], ["F", "4a", 0.4294, 0.0674, 0.8774], ["F", "4a", 0.409, 0.0523, 0.6443]], "relaxed_in": "r²SCAN+rVV10", "starting_structure": "a measured one from the Crystallography Open Database"}, "ground_state": {"method": "r²SCAN+rVV10", "program": "dft", "energy_above_hull_meV_per_atom": 326, "magnetic_order": "none"}, "notes_on_the_results": {"notes": ["Every transition is moved up by 1.00 eV, which makes the least direct gap 5.80 eV, as in HSE06. That is also its band gap.", "The transition across r²SCAN+rVV10's least direct gap, at a point near k = (0, 0.37, 0), is weak: its Kane energy 2|p|²/m is 0.07 eV, as a mean over polarisations. The first transition at that point whose mean Kane energy is 1 eV or more lies 0.21 eV higher.", "Some polarisation reaches 1 per μm at 5.80 eV, and at 6.19 eV all of them do, a spread of 0.39 eV. The first polarisation lies at 15° from c and the last at 4° from a, 81° apart.", "Up to 13 eV, the mean ε₂, smoothed by 0.1 eV, has 5 peaks, of which the lowest in energy and the most prominent are 1.0 at 6.1 eV, 2.3 at 7.3 eV, 1.3 at 8.4 eV and 1.9 at 10.3 eV.", "The remaining notes are on the crystal's structure and ground state.", "Its volume ends 5% smaller than in the measured structure from which it began. The calculation leaves out thermal and zero-point expansion."]}, "run_times": {"this_property": ["HSE06 single point with band energies (60 atoms, 12 k-points, bands at 5 k-points): 2.5 min on 16 vCPUs (Intel Xeon).", "r²SCAN+rVV10 single point with independent-particle optics (60 atoms, 36 k-points, 279 bands, k·p interpolation between the k-points): 1.7 min on 16 vCPUs (Intel Xeon).", "r²SCAN+rVV10 single point with independent-particle optics (60 atoms, 36 k-points, 1 k-point for the optics, 101 empty bands): 69 s on 16 vCPUs (Intel Xeon).", "Together these used 87 vCPU-minutes."]}}